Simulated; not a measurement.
{"what": "One H atom of 25 eV hits bare TiN(100), along the normal, as an ion from a plasma would", "aimed_at": "point 1 of an evenly scattered sequence", "series": "Other records change one of the energy, the projectile, the angle, the aim and the surface.", "method": "Born–Oppenheimer dynamics on r²SCAN forces from plane-wave PAW DFT in VASP, at a cutoff of 400 eV, with the PAW files Ti_sv_GW, N_GW_new and H_GW, the Γ point, Gaussian smearing of 0.2 eV and no dipole correction. Our script moved the atoms by velocity Verlet, with a varying time step. The slab was relaxed in r²SCAN, to forces of 0.03 eV/Å, and starts at rest, with no thermal or zero-point motion. The H arrives as a neutral atom with 25 eV far from the surface, and stands for an ion that has been neutralised on its way in. It starts 1.2 Å beyond a bond's length, without spin, which the metal would soon quench, and at the speed that gives the total energy of the spin-polarised atom far away. The atoms at the slab's back are on weak springs, with friction and a mass of at least 16 daltons, so that they take up the shock as a deep solid would. Atoms over 5.3 Å to the side of the first contact have a weaker friction, which takes up what would have spread sideways, unless the projectile has touched them or they're off their sites. Spin-polarised states are tried as atoms come loose, but only for H and for those with two or more unpaired electrons when free, and not always for fast ones, which can be taken out from 1 Å beyond a bond's length. If a trial's state is lower, and the atom or group that gains the moment is loose, that gets the difference back as motion, having been pulled back by too high a state. Otherwise the difference is lost. Whatever comes clear of the slab is taken out of the cell, and its energy is corrected for the rest of its way by calculating it and the slab apart. The run ends 60 fs after the last atom had 1 eV or was on its way out, or at a limit of time or steps. It goes on for up to 510 fs after the hardest collision while a halogen, or a projectile heavier than He, is driven in and most of the energy is potential, since it may then rebound. If a bond has changed, an atom other than H is over 2 Å from its place, or the slab has gained or lost an atom, it's then relaxed with its back held, which is a sudden quench.", "surface": "The slab was cut from the bulk crystal, with 4 atomic layers. The lowest 2 are held at the bulk's places. For this impact it was repeated sideways, to 2.5 times the area and thickened by 2.1 Å of its crystal. The cell is Ti₁₀₀N₁₀₀, over 178 Å², and 8.5 Å thick. Here only 40 atoms count as its back, and the rest are free.", "known_errors": "This is one trajectory, and no yield or mean. The first collision changes smoothly with the aim and the energy, but what leaves and what damage stays can change wholly with a shift of a few tenths of an Å, as a real surface's vibrations would bring. The surface is undamaged, where one under a plasma is soon disordered. The electrons stay in their ground state, so an ion's neutralisation energy and any heating of the electrons are left out. Along the part of its path that lies no more than 1 Å outside the slab, Lindhard and Scharff's formula puts the projectile's loss to them at 12.2 eV (49% of its energy), which is only a rough guide for so slow an atom. For H on a metal the loss to the electrons may well be larger than the loss to the atoms that is calculated here: in simulations with electronic friction, H of 2.76 eV on W(110) gave the atoms only 3 to 16% of its mean loss (Martin-Barrios et al., Phys. Chem. Chem. Phys. 24, 20813 (2022)). The usual cells' sizes and frictions were tested with the learned potential NEP89 and a ZBL repulsion, on 780 impacts of Ar at 25 to 75 eV on 13 surfaces, against cells of about 800 to 1,500 atoms, which for the amorphous ones were wider but no deeper. The projectile's fate was the same in 97%, and the energy that it kept differed by a mean 0.4% of the impact's. Where either cell lost an atom off its top, both lost as many in about 70%. The counts of broken bonds differed by 28% of their mean. This sort of impact hasn't been checked against measurements.", "doubts": ["Some of these results are doubtful; see the notes after them."], "depths": "Depths count down from the host's top, which is the highest atom of its own elements in the slab at rest, outside any loose molecule, and are negative above that. Bonds are judged by distance.", "first_atoms_near_the_line_of_flight_in_r²SCAN": [{"atom": "N", "depth_Å": 0.0, "off_the_line_by_Å": 1.08, "bonded_to": "5 Ti", "its_shortest_bond_Å": 2.12, "Bader_charge_e": -1.77}, {"atom": "Ti", "depth_Å": 0.18, "off_the_line_by_Å": 1.12, "bonded_to": "5 N", "its_shortest_bond_Å": 1.99, "Bader_charge_e": 1.83}, {"atom": "Ti", "depth_Å": 2.18, "off_the_line_by_Å": 1.08, "bonded_to": "6 N", "its_shortest_bond_Å": 2.11, "Bader_charge_e": 1.76}, {"atom": "N", "depth_Å": 2.16, "off_the_line_by_Å": 1.12, "bonded_to": "6 Ti", "its_shortest_bond_Å": 1.99, "Bader_charge_e": -1.83}], "outcome_in_r²SCAN": "The H hasn't left by the end, when it's 3.6 Å beneath the host's top, with 8.0 eV of kinetic energy. Nothing leaves within 69 fs. An atom was still fast at the end, so the slab wasn't relaxed.", "the_trajectory_in_r²SCAN": {"fs": 69, "steps": 400, "the_projectile's_greatest_depth_Å": 7.55, "its_closest_approaches_Å": {"N": 0.54, "Ti": 0.81}, "greatest_kinetic_energy_of_one_of_the_slab's_atoms_eV": {"Ti": {"in_the_trajectory": 0.93, "from_a_head-on_collision_of_two_free_atoms": 2.02}, "N": {"in_the_trajectory": 4.59, "from_a_head-on_collision_of_two_free_atoms": 6.26}}, "where_the_energy_is_at_the_end_eV": {"the_motion_of_all_that_left": 0.0, "the_motion_of_all_that_stayed": 15.72, "potential_energy": 7.7, "taken_up_by_friction": 0.88, "lost_by_the_total's_error": 0.7}, "some_steps": {"columns": ["fs", "the projectile's depth, Å", "its kinetic energy, eV", "its nearest atom, Å", "the slab's kinetic energy, eV", "the potential energy, eV"], "rows": [[0.1, -2.61, 25.49, "N 2.83", 0.0, -0.49], [1.0, -1.98, 25.84, "N 2.26", 0.0, -0.84], [1.9, -1.35, 25.89, "N 1.74", 0.01, -0.9], [2.8, -0.72, 24.55, "N 1.32", 0.01, 0.42], [3.8, -0.1, 20.96, "N 1.10", 0.03, 4.01], [4.8, 0.52, 22.88, "N 1.10", 0.08, 2.01], [5.7, 1.11, 23.33, "Ti 1.36", 0.11, 1.52], [6.8, 1.73, 15.3, "Ti 0.91", 0.17, 9.5], [19.5, 5.11, 16.0, "Ti 1.03", 1.88, 6.83], [25.6, 6.43, 2.13, "N 0.54", 3.36, 19.35], [33.3, 6.96, 14.02, "N 0.93", 4.42, 6.04], [49.1, 5.38, 8.43, "Ti 1.10", 4.01, 11.46], [68.5, 3.64, 7.99, "N 1.21", 7.87, 7.57]]}}, "the_hardest_collision": {"about": "The step with the greatest force on the projectile, before anything had left. Its potential energy counts from the slab at rest and the projectile far away, and is a single point in each method on r²SCAN's structures. ", "fs": 25.6, "depth_Å": 6.43, "nearest_atom": "N", "distance_Å": 0.54, "r²SCAN_force_eV_per_Å": 130.3, "the_projectile's_kinetic_energy_eV": 2.13, "potential_energy_eV": {"r²SCAN": 19.43, "r²SCAN+rVV10": 19.42, "PBEsol": 19.41, "RPBE": 19.74}, "the_methods'_spread": "0.33 eV, which is 1% of the impact's energy"}, "starting_structure": {"about": "36 atoms at and beneath the first contact, relaxed in r²SCAN. All places are in Cartesian Å, with x and y from the aim, and z from the host's top. The line of flight crosses x = y = 0 at z = 1.98.", "cell": [[12.673, 4.224, 0.0], [-4.224, 12.673, 0.0], [0.0, 0.0, 22.5]], "atoms": ["N -1.04 -0.31 0.00", "N 1.08 1.80 0.00", "N 1.08 -2.43 0.00", "N 3.19 -0.31 0.00", "N -3.15 1.80 0.00", "N -3.15 -2.43 0.00", "N -1.04 3.91 0.00", "N -1.04 -4.54 0.00", "Ti 1.08 -0.31 -0.18", "Ti -1.04 1.80 -0.18", "Ti -1.04 -2.43 -0.18", "Ti -3.15 -0.31 -0.18", "Ti 3.19 1.80 -0.18", "Ti 3.19 -2.43 -0.18", "Ti 1.08 3.91 -0.18", "Ti 1.08 -4.54 -0.18", "N 1.08 -0.31 -2.16", "N -1.04 1.80 -2.16", "N -1.04 -2.43 -2.16", "N -3.15 -0.31 -2.16", "N 3.19 1.80 -2.16", "N 3.19 -2.43 -2.16", "N 1.08 3.91 -2.16", "Ti -1.04 -0.31 -2.18", "Ti 1.08 1.80 -2.18", "Ti 1.08 -2.43 -2.18", "Ti 3.19 -0.31 -2.18", "Ti -3.15 1.80 -2.18", "Ti -3.15 -2.43 -2.18", "Ti -1.04 3.91 -2.18", "Ti 1.08 -0.31 -4.26", "Ti -1.04 1.80 -4.26", "Ti -1.04 -2.43 -4.26", "N -1.04 -0.31 -4.28", "N 1.08 1.80 -4.28", "N 1.08 -2.43 -4.28"]}, "notes_on_the_results": {"doubts": ["The total energy fell by up to 0.76 eV (3% of the impact's energy).", "The run reached its limit of steps at 69 fs, while an atom was still fast or loose or might rebound, so more might yet have happened."]}, "run_times": ["r²SCAN relaxation in VASP, 2 runs (200 atoms): 3,911 to 8,617 s each on 32 vCPUs (AMD EPYC).", "single points of a free atom or molecule in VASP, in several spin states (r²SCAN) (1 atoms): 30 s on 16 vCPUs (AMD EPYC).", "a leg of a r²SCAN trajectory in VASP, 9 runs (201 atoms): 9,654 to 12,420 s each on 32 vCPUs (AMD EPYC, Intel Xeon).", "single points in VASP (r²SCAN, r²SCAN+rVV10, PBEsol, RPBE), 2 runs (200 to 201 atoms): 1,864 to 2,329 s each on 32 vCPUs (AMD EPYC).", "single points of a free atom or molecule in VASP, in several spin states (r²SCAN, r²SCAN+rVV10, PBEsol, RPBE) (1 atoms): 65 s on 16 vCPUs (AMD EPYC).", "r²SCAN single point in VASP, with Bader's charges by critic2 (200 atoms): 1,158 s on 32 vCPUs (AMD EPYC)."]}